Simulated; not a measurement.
{"formula": "Y2CrVO8", "space_group": "F222", "property": "refractive index and optical absorption", "method": {"name": "r²SCAN+U by independent particles, moved to HSE06's gap, without excitons, local fields, phonons or spin–orbit coupling", "program": "dft", "known_error": "We have no test on magnets, and in our tests on 54 other crystals with direct gaps over 1.2 eV, it missed the refractive index measured below the gap by 3% on average."}, "notes": ["HSE06 can hold up moments and open a false gap in a compound that is really a metal, as many with one d electron or a mixed valence are.", "The onsets share the error of HSE06's gap. In our tests on 44 magnetic insulators of 3d metals, HSE06 missed the measured gap, mostly an edge of absorption, by 0.7 eV on average, and was usually too wide.", "Coordinates of k are in the reciprocal axes of the conventional cell.", "The remaining notes are on the crystal's structure and ground state.", "r²SCAN+U can choose the wrong magnetic order, or give one to a crystal that really has none.", "With a U, an order of the d orbitals can distort a crystal far more than it really does."], "caution": "Some of these results are doubtful; see the notes after them.", "values": {"refractive_index_at_long_wavelengths": 2.02, "electronic_permittivity": 4.09, "refractive_index_at_589_nm": 2.1, "refractive_index_at_589_nm_by_polarisation": {"along a": 2.24, "along b": 2.04, "along c": 2.02}, "birefringence_at_long_wavelengths": 0.183, "birefringence_at_589_nm": 0.218, "abbe_number": null, "onset_of_direct_absorption_at_1_per_μm_eV": 2.47, "onset_above_band_gap_eV": 0.34, "onset_of_direct_absorption_at_10_per_μm_eV": 4.63, "direct_absorption_at_589_nm_per_μm": 0, "efficiency_of_an_ideal_solar_cell_0.5_μm_thick_by_direct_absorption_percent": 5.5}, "structure": {"cell": {"a": 6.266, "b": 10.028, "c": 10.113}, "sites": [["Y", "4a", 0, 0, 0], ["Y", "4c", 0.25, 0.25, 0.25], ["Cr", "4b", 0, 0, 0.5], ["V", "4d", 0.25, 0.25, 0.75], ["O", "16k", 0.0752, 0.1568, 0.8407], ["O", "16k", 0.1731, 0.0953, 0.4125]], "relaxed_in": "r²SCAN+U (U = 1 eV on Cr and 1 eV on V)", "starting_structure": "a calculated one, made by putting other elements into a structure from the Materials Project or the Crystallography Open Database and relaxing it with the learned potential PET-OMat"}, "ground_state": {"method": "r²SCAN+U", "program": "dft", "energy_above_hull_meV_per_atom": 1, "magnetic_order": "ferromagnetic", "kind_of_order_is_decided_in_this_method": false}, "notes_on_the_results": {"notes": ["Every transition is moved up by 1.73 eV, which makes the least direct gap 2.47 eV, as in HSE06. The band gap in HSE06 is 2.13 eV, and without phonons nothing is absorbed between the two.", "The transition across r²SCAN+U's least direct gap, at a point near k = (0, 0.52, 0), is weak: its Kane energy 2|p|²/m is 0.03 eV, as a mean over polarisations (0.00 along a, 0.10 along b and 0.00 along c). No transition at that point up to 3.0 eV higher has a mean Kane energy of 1 eV.", "The polarisations' onsets lie close together: their spread, from where one reaches 1 per μm to where all do, is 0.01 eV.", "Up to 9 eV, the mean ε₂, smoothed, has 5 peaks, of which the lowest in energy and the most prominent are 0.78 at 2.6 eV, 1.4 at 4.8 eV, 4.4 at 7.0 eV and 5.5 at 8.0 eV.", "The mean index rises by 0.0051 from 656 to 486 nm, for an Abbe number of 217.4, which doesn't count, since the crystal absorbs at or near those wavelengths.", "Sunlight (AM1.5G) offers 11.8 mA/cm² above the band gap of 2.13 eV, of which a film 500 nm thick on a mirror, with no reflection at its front, absorbs 3.3 by direct transitions. With only the radiative loss of a perfect absorber with that gap, a film's efficiency would be 5.5%. With so indirect a gap a real film also absorbs with a phonon's help, as silicon does, and could be far more efficient. That is as uncertain as the absorption near the edge.", "The shift exceeds the gap that it corrects, so the strength of the absorption near the edge is uncertain. Where that absorption is strong, the index is uncertain too, even at long wavelengths. In a magnet one shift for all transitions is crude, and those within an ion's own shell, which colour many such crystals, are missing.", "The remaining notes are on the crystal's structure and ground state.", "The crystal's relaxation began in space group I-4m2 with 12 atoms in the primitive cell, and didn't keep that symmetry.", "The magnetic order is undecided, since the lowest states are too close to rank with confidence.", "The gap depends on the order: in r²SCAN+U and on the same k-points, another state, with opposed spins and no net moment, has a gap that is 0.15 eV wider.", "In our tests on oxides of tetravalent or pentavalent Cr, so narrow a gap in r²SCAN with a U was typically a quarter of HSE06's. So it may be several times too narrow, though the only one that we could set against measurement was too wide."]}, "run_times": {"this_property": ["HSE06 single point with band energies (12 atoms, 45 k-points, bands at 7 k-points, spin-polarised): 54 s on 16 vCPUs (AMD EPYC).", "r²SCAN+U single point with independent-particle optics, 2 runs (12 atoms, 256 k-points, spin-polarised): 2.1 min (1 k-point for the optics, 36 empty bands) and 15 min (56 empty bands) on 4 vCPUs (AMD EPYC).", "Together these used 83 vCPU-minutes."]}}